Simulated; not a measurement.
{"fragment": "I", "formula": "I", "covered_by": "Cl*, 10 in the cell, or 9.0 a nm²", "face": "CoSi₂(111)", "about": "Part of a network of reactions for the thermal atomic layer deposition of CoSi2 on itself. The slab was cut from the crystal at rev-vdW-DF2's lattice (a = 5.349 Å), and is 10.7 Å thick, with its lowest 50% of atoms held and Si outermost. In rev-vdW-DF2 it had the lowest surface energy of 18 endings of 9 low-index faces that aren't polar, each in its smallest cell, at chemical potentials midway between those of the film's equilibria with its two neighbouring solids. In rev-vdW-DF2's tests of this slab with Cl, CO and an adatom, a finer k-mesh than the energies' moved an energy of adsorption by up to 0.02 eV (1.6%), a wider cell (where the site was the same) by 0.01 eV (1.2%), and more held layers by 0.09 eV (7.5%), where the percentages are of those energies' mean size.", "method": "Plane-wave PAW DFT in our DFT code. rev-vdW-DF2 made the structures and vibrations, from starts that learned potentials proposed, and r²SCAN+rVV10, optB88-vdW and RPBE are single points on those structures. optB88-vdW is close kin to rev-vdW-DF2, so their agreement shows little. RPBE has no dispersion, so it binds large fragments too weakly, to the slab and to each other. A star marks what is adsorbed. Energies are electronic, with no zero-point energy unless they say so. PET-MAD ran with D3 dispersion. The slab is Co36Si72, with its lowest 54 atoms held, in a cell of 1.12 nm² by 27.5 Å, with a dipole correction. Its k-mesh is 2×2 shifted for structures and 3×3 shifted for energies, which are extrapolated from a Gaussian smearing of 0.2 eV. Each energy had a search for lower electronic states. rev-vdW-DF2's also tested for a magnet, and the other methods have spin only where it found one. In a bond or a structure the slab's atoms are marked (s) and the layer's (l), and z is from the slab's highest atom under the layer alone. Atoms count as bonded within 1.22 times the sum of their covalent radii plus 0.1 Å, and hollows of different stacking aren't told apart. Wavenumbers are with the slab held still, so by the reduced mass the stretch of a bond to one of its atoms is too low, by up to about half where that atom is much the lighter. The layer is held still too, so the stretch of a heavy atom's bond to one of its light atoms can be several times too low. The layer's copies are spectators, and whatever the equation names is added to them. Every structure has that same count, which stay whole on the slab but are arranged anew, and its energy is taken against the layer alone, as its own search arranged it, which needn't be the lowest way. What is added can squeeze the spectators into the rest of a small cell, which can cost more than on a wide face at this coverage. Only a metal atom that is added, bare or in a complex, may bond to spectators, and not if one of its ligands is their like. Any other bond to one counts as another species, and so as another step. Whether such a layer would form, or last at a process's temperature, isn't tested here.", "the_layer_alone_in_rev-vdW-DF2": {"copies_by_their_bonds": {"Cl to 1 Si": 9, "Cl to 1 Co and 1 Si": 1}, "it_rebuilds_the_face": "It moves atoms of the slab by up to about 1.5 Å."}, "known_errors": ["Against 9 binding energies of H, O and small molecules on Ru, Rh and Ir, derived from measurements, the mean absolute error was 0.33 eV (29% of the mean size) in rev-vdW-DF2, 0.49 (43%) in r²SCAN+rVV10, 0.33 (29%) in optB88-vdW and 0.29 (25%) in RPBE. In rev-vdW-DF2, all of them were too strong. RPBE's error is mostly that of NH₃ and two alkanes, which it binds too weakly or not at all. In rev-vdW-DF2, 7 differences between them of over 0.2 eV (0.61 on average) were 25% off, and 100% had the right sign. So rev-vdW-DF2 missed our pass mark (0.2 eV and 25%, with differences under 50% off and 85% right in sign). Trends between faces are barely tested. No measured case had a halogen, a precursor or a large ligand, or was on Mo or a compound.", "That check is of clean faces. Among spectators only two values were checked, water's binding among O on Ru and CO's barrier to burning among O on Rh (with 0.44 of a layer, against the measured 0.5), and the mean absolute error was 0.18 eV (20% of the mean size) in rev-vdW-DF2, 0.33 (37%) in r²SCAN+rVV10, 0.18 (21%) in optB88-vdW and 0.27 (30%) in RPBE. These are too few for a pass.", "A lower arrangement may exist. A fragment that is no step's reactant has seldom had such a start.", "Of 161 random states and tops on covered faces, a search twice as long from another seed found one lower by over 0.1 eV for 29 (18%), by 1.12 eV at most, and only a higher one for 25. It found one for 1 of the 2 that had none.", "In 14 random cases with no spin in the narrower cells, VASP's r²SCAN+rVV10 gave the saddles' heights over their two ends within 0.008 eV of this program's on average (1.0% of their mean size), and 0.04 eV at worst."], "search": "The learned potential PET-MAD relaxed 121 starts, and then 64 changes to the lowest. Some were set aside, as a spectator rose out of contact with the slab (18 starts); it bonded to a spectator (2 starts). Another learned potential relaxed the lowest again. DFT relaxed 5 of the proposed structures.", "reaction": "I(g) → I*", "its_energy_eV": {"covered": {"rev-vdW-DF2": -1.13, "r²SCAN+rVV10": -0.81, "optB88-vdW": -1.37, "RPBE": -0.28, "range": "1.09 eV, 121% of their mean size (0.56 eV without RPBE)", "signs": "agree"}, "clean": {"rev-vdW-DF2": -2.52, "r²SCAN+rVV10": -2.64, "optB88-vdW": -2.46, "RPBE": -1.97}}, "rise_from_the_clean_face_eV": {"rev-vdW-DF2": 1.39, "r²SCAN+rVV10": 1.83, "optB88-vdW": 1.09, "RPBE": 1.69, "range": "0.74 eV, 49% of their mean size (0.74 eV without RPBE)", "signs": "agree"}, "in_rev-vdW-DF2": {"bonded": "I to 1 Si", "bonded_on_the_clean_face": "I to 1 Co and 1 Si", "bonds_to_the_slab_Å": {"I1–Si(s)": [2.51]}, "bader_charge_e": -0.31, "work_function_eV": {"the_layer_alone": 5.88, "with_it": 5.66}, "to_the_nearest_spectators_Å": ["I1–Cl(l) 3.32", "I1–Cl(l) 3.35", "I1–Cl(l) 3.65"], "structure_Å": "I1 0.00 0.00 2.19; Si(s) -0.06 -0.19 -0.31; Cl(l) 0.87 -3.05 1.20; Cl(l) -2.83 1.53 1.27; Cl(l) 2.10 2.90 1.49"}, "notes_on_the_results": {"doubts": ["I*, with the layer, moves an atom of the slab by about 1.81 Å, so it doesn't simply lie on the face as that was cut."]}, "run_times": ["a search for a fragment's layers with the learned potential PET-MAD (126 atoms): 2,509 s on 16 vCPUs (AMD EPYC).", "anneals by molecular dynamics, and relaxations with a learned potential, and not DFT (118 atoms): 99 s on one shared H100.", "relaxations with a learned potential, and not DFT, 2 runs (118 to 119 atoms): 2 to 3 s each on one shared H100.", "rev-vdW-DF2 relaxation of a slab in our DFT code, 10 runs (118 to 119 atoms): 70 to 366 s each on 16 vCPUs (AMD EPYC, Intel Xeon).", "rev-vdW-DF2 single point on a slab in our DFT code, with a search for lower electronic states, 3 runs (118 to 119 atoms): 29 to 643 s each on 16 vCPUs (AMD EPYC, Intel Xeon).", "a search for a fragment's poses with the learned potential PET-MAD (109 atoms): 107 s on 16 vCPUs (AMD EPYC).", "a search for a fragment's poses among spectators with the learned potential PET-MAD (119 atoms): 804 s on 16 vCPUs (Intel Xeon).", "r²SCAN+rVV10 single point on a slab in our DFT code, with a search for lower electronic states, 2 runs (118 to 119 atoms): 196 to 257 s each on 16 vCPUs (AMD EPYC).", "optB88-vdW single point on a slab in our DFT code, with a search for lower electronic states, 2 runs (118 to 119 atoms): 79 to 97 s each on 16 vCPUs (AMD EPYC, Intel Xeon).", "RPBE single point on a slab in our DFT code, with a search for lower electronic states, 2 runs (118 to 119 atoms): 58 to 96 s each on 16 vCPUs (AMD EPYC, Intel Xeon).", "rev-vdW-DF2 force constants of an adsorbate by finite differences in our DFT code (119 atoms): 137 s on 16 vCPUs (Intel Xeon)."]}